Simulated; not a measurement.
{"formula": "YSc5Mg4", "space_group": "P4/mmm", "property": "magnetic ground state among collinear orders", "method": {"name": "r²SCAN", "program": "dft", "known_error": "On metals with no moment on V to Ni or in an f shell in our tests, it told rightly whether a magnet has a net moment or is an antiferromagnet in 4 of 7, gave moments to 7 of 18 that have no magnetic order, and made weak magnets' moments several times too large. Its competing phases and elements may have used any of our builds. Put on one zero, their energies agreed within 0.13 meV per atom in nine of ten, but about one magnetic run in fifty ended in another state."}, "notes": ["The moments are spins alone, and a site's is that within a sphere whose radius is about 0.4 of its atom's shortest bond.", "A label such as Sc1 counts that element's sites, in the structure's order.", "The polarisation is averaged over about 0.1 eV."], "caution": "Some of these results are doubtful; see the notes after them.", "values": {"magnetic_order": "ferrimagnetic", "kind_of_order_is_decided_in_this_method": false, "net_moment_μB_per_formula_unit": 0.25, "magnetisation_T": 0.012, "site_moments_μB": {"Sc1": [0.23, -0.09], "Sc2": [0.26, -0.3], "Sc3": [0.28, -0.14]}, "spin_polarisation_at_fermi_level_percent": 1, "list_of_orders": [{"order": "the ground state's order (spins opposed in none of the Sc1–Sc1 pairs at 3.55 Å, half of the Sc2–Sc2 pairs at 3.55 Å, none of the Sc3–Sc3 pairs at 3.55 Å, none of the Sc2–Sc3 pairs at 3.68 Å and none of the Sc3–Sc3 pairs at 7.36 Å)", "energy_meV_per_magnetic_atom": -7.6}, {"order": "spins opposed in half of the Sc2–Sc2 pairs at 3.55 Å, none of the Sc3–Sc3 pairs at 3.55 Å and none of the Sc2–Sc3 pairs at 3.68 Å (0.3 μB on only 3/5 of the Sc)", "energy_meV_per_magnetic_atom": -7.3}, {"order": "parallel spins (0.4 μB on Y)", "energy_meV_per_magnetic_atom": 0}]}, "structure": {"cell": {"a": 3.57, "c": 19.235}, "sites": [["Y", "1a", 0, 0, 0], ["Sc", "1d", 0.5, 0.5, 0.5], ["Sc", "2h", 0.5, 0.5, 0.1209], ["Sc", "2h", 0.5, 0.5, 0.3105], ["Mg", "2g", 0, 0, 0.2162], ["Mg", "2g", 0, 0, 0.4052]], "relaxed_in": "r²SCAN", "starting_structure": "a calculated one from the Alexandria database"}, "ground_state": {"method": "r²SCAN", "program": "dft", "energy_above_hull_meV_per_atom": 34}, "notes_on_the_results": {"notes": ["Another order lies about as low in the rougher runs, and the net moment is small, so the kind of order isn't decided.", "By their coarse meshes of k-points, the list's energies can be several meV off.", "Spins are opposed in half of the Sc2–Sc2 pairs at 3.57 Å and in none of the Sc3–Sc3 pairs at 3.57 Å. DFT often gives a metal weak moments that the real one lacks, so this one's may not be real.", "This is the lowest state found from 25 collinear starts. The list's distances and energies, per magnetic atom, are from rougher runs with fewer k-points, on the structure relaxed from parallel spins. With the two compared states relaxed and with the full k-points, this state lies 9.9 meV per magnetic atom below parallel spins. The list leaves out further states, from +2.2 up. The atoms that count as magnetic here are 7/10 of the Sc.", "In its magnetic order, a distortion strains the crystal by up to 0.6%, which is averaged out in the structure that is given."]}}